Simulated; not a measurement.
{"material": "ScSe on c-BN(001)", "family": "contacts to nitride semiconductors", "design": {"semiconductor": "c-BN", "face": "(001)", "contact": "ScSe"}, "name": "ScSe on c-BN(001)", "semiconductor": "c-BN", "semiconductor_face": "(001)", "contact": "ScSe", "contact_structure": "relaxed from COD 1537916", "contact_space_group": "Fm-3m", "spin": "none, so any magnetic order is left out", "terminating_element": null, "segregated_element": null, "method": "Periodic cells of alternating semiconductor and contact, each with two interfaces and its own orientation of the contact, which takes the strain. The learned potential PET-MAD chose each cell's endings and arrangement. Our DFT code then relaxed all but the semiconductor's middle in r²SCAN (PAW, 480 eV). A barrier joins r²SCAN's Fermi level to the bulk's HSE06 band edges through the electrostatic potential in that middle, with spin–orbit coupling in the valence edge. It and the interface energy are means of the cell's two interfaces. The interface energy is against the bulk semiconductor and the strained contact, whose strain energy is the learned potential's, at the chemical potentials given, which are in the middle of any range that is left free, and against the pure element for any added atoms. That with no reservoir has each cell at the potentials that favour it least, of those that the two crystals allow. A relaxation has settled once its forces are under 0.12 eV/Å and the next step promises under 0.03 eV, or once they are under 0.35 eV/Å and two steps have gained under 0.03 eV.", "check_against_measurements": {"summary": "This method failed its comparison with measurements on such contacts. Against published electron barriers of 13 contacts on GaN and AlN, it was 1.16 eV off (root mean square), though studies of n-type and p-type layers differ by more than that among themselves. Within one study, the difference between two contacts was 1.00 eV off, which is worse than the 0.42 eV of predicting none. AlGaN₂, BN, most compounds and interface energies are unchecked. That comparison came before the search was made to favour stoichiometric faces, and a rerun of most of its cases was still worse than predicting none. The calculated gaps of GaN and AlN are 3.15 and 5.61 eV, against a measured 3.43 (Liu et al., MRS Proceedings) and 6.02 (Physical Review B 82, 075208, 2010). So these values are this method's, and aren't known to be a real contact's.", "properties": {}}, "notes": ["every interface is clean and at 0 K; the search lets the outer 3 to 4 Å of each crystal mix, which for a reactive metal can take up most or all of the contact, as that may be only 11 Å thick", "the search is short and can miss the lowest arrangement, and the barriers have no image lowering or band bending", "the k-mesh is shifted to leave out the zone's centre, so states at a band's very edge aren't sampled; a negative barrier means that the Fermi level lies in the band, and its size is rough", "VASP supplied the band edges' small steps from the k-mesh to the true extrema, and the spin–orbit shift", "in choosing the cells, any more or less N than a stoichiometric face has was priced at whichever end of the semiconductor's range of chemical potentials favours it least"], "electron_barrier_eV": 3.51, "hole_barrier_eV": 2.27, "hse06_band_gap_eV": 5.78, "interface_energy_J_per_m2": 2.71, "interface_energy_with_no_reservoir_J_per_m2": 3.0, "values_are": "means over the cells", "cells_without_a_result": 0, "barrier_standard_error_eV": 0.54, "barrier_standard_error_is": "from these cells' scatter", "chemical_potentials_against_the_elements_eV": {"B": -1.32, "N": -1.32, "Sc": -1.82, "Se": -1.82}, "cells": [{"contact_face": "(110)", "contact_strains_percent": [-0.7, -6.4], "area_angstrom2": 39.2, "formula": "B62N64Sc15Se15", "electron_barrier_eV": 4.15, "hole_barrier_eV": 1.63, "interface_energy_J_per_m2": 2.41, "rough_electron_barriers_at_the_semiconductors_upper_and_lower_faces_from_the_field_in_its_middle_eV": [3.45, 4.86], "k_mesh": [6, 4, 1], "largest_force_eV_per_angstrom": 0.257, "relaxation_settled": true, "thickest_mixed_layer_angstrom": 0.0, "contact_atoms": 30, "contact_atoms_over_3.6_angstrom_from_the_semiconductors": 20, "structure_from_the_learned_potential": {"lattice_angstrom": [[5.11, 0.0, 0.0], [0.0, 7.665, 0.0], [-1.679, 3.589, 36.409]], "species": ["Se", "Se", "Sc", "Sc", "Se", "Se", "Sc", "Sc", "B", "B", "N", "N", "N", "N", "N", "N", "B", "B", "B", "B", "B", "B", "N", "N", "N", "N", "N", "N", "B", "B", "B", "B", "B", "B", "N", "N", "N", "N", "N", "N", "B", "B", "B", "B", "B", "B", "N", "N", "N", "N", "N", "N", "B", "B", "B", "B", "B", "B", "N", "N", "N", "N", "N", "N", "B", "B", "B", "B", "B", "B", "N", "N", "N", "N", "N", "N", "B", "B", "B", "B", "B", "B", "N", "N", "N", "N", "N", "N", "B", "B", "B", "B", "B", "B", "N", "N", "N", "N", "N", "N", "B", "B", "B", "B", "B", "B", "N", "N", "N", "N", "N", "N", "B", "B", "B", "B", "B", "B", "N", "N", "N", "N", "N", "N", "B", "B", "B", "B", "B", "B", "N", "N", "N", "N", "Sc", "Se", "Sc", "Sc", "Se", "Se", "Sc", "Sc", "Se", "Se", "Sc", "Sc", "Se", "Se", "Sc", "Sc", "Se", "Se", "Sc", "Sc", "Se", "Se"], "cartesian_positions_angstrom": [[0.256, 5.139, -13.378], [0.28, 1.336, -13.391], [2.808, 5.21, -13.016], [2.841, 1.286, -12.977], [2.839, 3.274, -11.198], [2.766, 7.036, -11.2], [5.074, 3.749, -9.299], [2.57, 1.332, -9.279], [4.244, 6.403, -8.744], [0.857, 6.402, -8.73], [1.273, 2.564, -8.149], [3.848, 5.141, -8.136], [1.256, 5.144, -8.139], [3.846, 2.56, -8.132], [1.305, 7.627, -8.11], [3.812, 7.632, -8.104], [2.55, 5.094, -7.287], [2.554, 2.616, -7.273], [0.01, 2.502, -7.267], [0.002, 0.066, -7.237], [2.556, 7.611, -7.201], [0.002, 5.105, -7.165], [2.552, 3.845, -6.33], [2.558, 1.271, -6.316], [0.0, 1.278, -6.304], [2.552, 6.361, -6.299], [0.007, 3.828, -6.298], [0.0, 6.4, -6.283], [3.833, 3.83, -5.417], [1.284, 3.832, -5.412], [3.822, 1.284, -5.412], [1.291, 1.284, -5.414], [3.825, 6.383, -5.395], [1.285, 6.389, -5.4], [1.284, 2.558, -4.513], [3.828, 2.556, -4.515], [3.832, 5.1, -4.514], [1.282, 7.671, -4.516], [3.833, 0.009, -4.514], [1.279, 5.108, -4.512], [2.558, 0.001, -3.613], [2.557, 2.553, -3.613], [2.561, 5.112, -3.613], [5.114, 0.001, -3.615], [5.112, 2.557, -3.618], [5.107, 5.107, -3.612], [2.555, 1.278, -2.71], [2.555, 3.832, -2.71], [2.555, 6.387, -2.71], [5.11, 1.278, -2.71], [5.11, 3.832, -2.71], [5.11, 6.387, -2.71], [3.832, 6.387, -1.807], [3.832, 1.278, -1.807], [3.832, 3.832, -1.807], [1.278, 6.387, -1.807], [1.278, 1.278, -1.807], [1.278, 3.832, -1.807], [3.832, 7.665, -0.903], [3.832, 2.555, -0.903], [3.832, 5.11, -0.903], [1.278, 7.665, -0.903], [1.278, 2.555, -0.903], [1.278, 5.11, -0.903], [0.0, 5.11, 0.0], [0.0, 0.0, 0.0], [0.0, 2.555, 0.0], [2.555, 5.11, 0.0], [2.555, 0.0, 0.0], [2.555, 2.555, 0.0], [0.0, 6.387, 0.903], [0.0, 1.278, 0.903], [0.0, 3.832, 0.903], [2.555, 6.387, 0.903], [2.555, 1.278, 0.903], [2.555, 3.832, 0.903], [1.278, 3.832, 1.807], [1.278, 6.387, 1.807], [1.278, 1.278, 1.807], [3.832, 3.832, 1.807], [3.832, 6.387, 1.807], [3.832, 1.278, 1.807], [1.278, 5.11, 2.71], [1.278, 7.665, 2.71], [1.278, 2.555, 2.71], [3.832, 5.11, 2.71], [3.832, 7.665, 2.71], [3.832, 2.555, 2.71], [2.554, 2.555, 3.605], [2.556, 5.108, 3.605], [2.556, 0.002, 3.607], [0.002, 2.553, 3.606], [0.0, 5.106, 3.606], [0.001, 0.005, 3.603], [5.109, 6.389, 4.504], [2.552, 6.387, 4.511], [5.109, 1.283, 4.514], [2.552, 1.285, 4.519], [2.551, 3.825, 4.52], [-0.002, 3.823, 4.523], [1.274, 6.392, 5.394], [3.833, 6.394, 5.401], [1.274, 1.287, 5.418], [3.829, 3.824, 5.417], [3.834, 1.285, 5.411], [1.277, 3.816, 5.426], [1.277, 0.009, 6.291], [1.274, 5.103, 6.299], [3.832, 5.109, 6.302], [3.827, 0.013, 6.304], [3.828, 2.549, 6.337], [1.274, 2.544, 6.361], [0.01, 5.123, 7.18], [2.544, 5.131, 7.181], [0.015, 0.011, 7.181], [2.532, 0.004, 7.189], [2.579, 2.529, 7.255], [5.082, 2.543, 7.261], [2.536, 6.391, 8.052], [0.019, 6.398, 8.056], [0.0, 3.853, 8.131], [2.592, 3.829, 8.154], [2.55, 1.246, 8.171], [5.086, 1.237, 8.169], [3.849, 4.199, 8.87], [3.852, 6.579, 8.877], [3.812, 0.808, 9.018], [1.238, 6.401, 9.03], [1.255, 1.274, 9.079], [1.344, 3.86, 9.096], [1.294, 7.638, 9.923], [3.877, 5.183, 9.921], [1.325, 5.157, 9.918], [1.188, 2.617, 9.951], [2.659, 6.422, 10.985], [3.731, 1.541, 11.089], [0.149, 4.083, 11.149], [1.138, 1.253, 11.507], [1.062, 6.709, 13.194], [1.186, 3.08, 13.444], [1.118, 1.036, 15.169], [1.141, 4.946, 15.303], [3.676, 1.072, 15.332], [3.695, 4.915, 15.332], [3.693, 3.013, 17.252], [3.696, 6.811, 17.24], [1.139, 6.86, 17.266], [1.136, 2.964, 17.228], [1.141, 4.886, 19.203], [1.142, 1.11, 19.256], [3.695, 1.078, 19.186], [3.694, 4.91, 19.198], [3.697, 6.832, 21.109], [3.7, 2.985, 21.117], [1.144, 3.009, 21.263], [1.141, 6.819, 21.251]]}, "structure_relaxed_in_r2scan": {"lattice_angstrom": [[5.11, 0.0, 0.0], [0.0, 7.665, 0.0], [-1.662, 3.563, 36.653]], "species": ["Se", "Se", "Sc", "Sc", "Se", "Se", "Sc", "Sc", "B", "B", "N", "N", "N", "N", "N", "N", "B", "B", "B", "B", "B", "B", "N", "N", "N", "N", "N", "N", "B", "B", "B", "B", "B", "B", "N", "N", "N", "N", "N", "N", "B", "B", "B", "B", "B", "B", "N", "N", "N", "N", "N", "N", "B", "B", "B", "B", "B", "B", "N", "N", "N", "N", "N", "N", "B", "B", "B", "B", "B", "B", "N", "N", "N", "N", "N", "N", "B", "B", "B", "B", "B", "B", "N", "N", "N", "N", "N", "N", "B", "B", "B", "B", "B", "B", "N", "N", "N", "N", "N", "N", "B", "B", "B", "B", "B", "B", "N", "N", "N", "N", "N", "N", "B", "B", "B", "B", "B", "B", "N", "N", "N", "N", "N", "N", "B", "B", "B", "B", "B", "B", "N", "N", "N", "N", "Sc", "Se", "Sc", "Sc", "Se", "Se", "Sc", "Sc", "Se", "Se", "Sc", "Sc", "Se", "Se", "Sc", "Sc", "Se", "Se", "Sc", "Sc", "Se", "Se"], "cartesian_positions_angstrom": [[0.242, 5.191, -13.561], [0.256, 1.388, -13.574], [2.795, 5.242, -13.037], [2.814, 1.368, -13.088], [2.825, 3.294, -11.304], [2.763, 7.145, -11.375], [5.083, 3.768, -9.265], [2.573, 1.357, -9.255], [4.239, 6.382, -8.711], [0.87, 6.38, -8.711], [1.271, 2.558, -8.16], [3.833, 5.143, -8.131], [1.275, 5.143, -8.135], [3.841, 2.559, -8.145], [1.31, 7.618, -8.131], [3.808, 7.622, -8.121], [2.553, 5.096, -7.271], [2.554, 2.62, -7.266], [0.003, 2.49, -7.266], [0.004, 0.063, -7.246], [2.556, 7.607, -7.204], [0.002, 5.109, -7.162], [2.555, 3.846, -6.329], [2.556, 1.27, -6.328], [0.001, 1.271, -6.321], [2.556, 6.365, -6.302], [0.002, 3.821, -6.314], [0.0, 6.398, -6.285], [3.832, 3.825, -5.427], [1.279, 3.83, -5.426], [3.824, 1.275, -5.432], [1.287, 1.277, -5.432], [3.829, 6.382, -5.407], [1.282, 6.386, -5.407], [1.278, 2.553, -4.521], [3.832, 2.55, -4.52], [3.833, 5.099, -4.511], [1.28, 7.67, -4.513], [3.829, 0.001, -4.514], [1.277, 5.104, -4.512], [2.554, 0.002, -3.616], [2.554, 2.554, -3.619], [2.555, 5.108, -3.616], [5.11, 0.003, -3.618], [5.111, 2.553, -3.62], [5.111, 5.107, -3.615], [2.555, 1.278, -2.71], [2.555, 3.832, -2.71], [2.555, 6.387, -2.71], [5.11, 1.278, -2.71], [5.11, 3.832, -2.71], [5.11, 6.387, -2.71], [3.832, 6.387, -1.807], [3.832, 1.278, -1.807], [3.832, 3.832, -1.807], [1.278, 6.387, -1.807], [1.278, 1.278, -1.807], [1.278, 3.832, -1.807], [3.832, 7.665, -0.903], [3.832, 2.555, -0.903], [3.832, 5.11, -0.903], [1.278, 7.665, -0.903], [1.278, 2.555, -0.903], [1.278, 5.11, -0.903], [0.0, 5.11, 0.0], [0.0, 0.0, 0.0], [0.0, 2.555, 0.0], [2.555, 5.11, 0.0], [2.555, 0.0, 0.0], [2.555, 2.555, 0.0], [0.0, 6.387, 0.903], [0.0, 1.278, 0.903], [0.0, 3.832, 0.903], [2.555, 6.387, 0.903], [2.555, 1.278, 0.903], [2.555, 3.832, 0.903], [1.278, 3.832, 1.807], [1.278, 6.387, 1.807], [1.278, 1.278, 1.807], [3.832, 3.832, 1.807], [3.832, 6.387, 1.807], [3.832, 1.278, 1.807], [1.278, 5.11, 2.71], [1.278, 7.665, 2.71], [1.278, 2.555, 2.71], [3.832, 5.11, 2.71], [3.832, 7.665, 2.71], [3.832, 2.555, 2.71], [2.554, 2.555, 3.606], [2.555, 5.107, 3.607], [2.555, 0.005, 3.606], [0.0, 2.556, 3.608], [-0.001, 5.109, 3.608], [-0.0, 0.001, 3.606], [5.107, 6.389, 4.507], [2.554, 6.389, 4.501], [5.109, 1.282, 4.507], [2.551, 1.286, 4.508], [2.553, 3.824, 4.512], [-0.004, 3.826, 4.513], [1.277, 6.394, 5.392], [3.828, 6.395, 5.399], [1.275, 1.286, 5.412], [3.83, 3.824, 5.413], [3.83, 1.281, 5.407], [1.274, 3.815, 5.416], [1.273, 0.011, 6.29], [1.275, 5.1, 6.288], [3.829, 5.112, 6.292], [3.828, 0.009, 6.3], [3.828, 2.546, 6.334], [1.277, 2.544, 6.358], [0.009, 5.131, 7.171], [2.541, 5.134, 7.17], [0.011, 0.007, 7.189], [2.531, -0.004, 7.194], [2.579, 2.532, 7.26], [5.082, 2.541, 7.26], [2.537, 6.38, 8.049], [0.009, 6.397, 8.052], [-0.004, 3.852, 8.131], [2.586, 3.838, 8.138], [2.552, 1.246, 8.168], [5.076, 1.238, 8.169], [3.838, 4.191, 8.855], [3.849, 6.508, 8.879], [3.805, 0.853, 9.014], [1.231, 6.401, 9.028], [1.252, 1.279, 9.068], [1.35, 3.864, 9.088], [1.293, 7.649, 9.924], [3.871, 5.186, 9.914], [1.321, 5.162, 9.923], [1.186, 2.619, 9.948], [2.704, 6.464, 10.957], [3.748, 1.523, 11.069], [0.156, 4.12, 11.122], [1.167, 1.272, 11.478], [1.122, 6.776, 13.255], [1.197, 3.096, 13.454], [1.14, 1.075, 15.176], [1.157, 4.979, 15.249], [3.697, 1.095, 15.413], [3.709, 4.95, 15.444], [3.7, 3.018, 17.325], [3.702, 6.86, 17.337], [1.147, 6.871, 17.262], [1.146, 3.011, 17.245], [1.143, 4.941, 19.24], [1.145, 1.104, 19.244], [3.699, 1.113, 19.268], [3.698, 4.929, 19.263], [3.696, 6.85, 21.183], [3.696, 3.022, 21.208], [1.142, 3.016, 21.34], [1.141, 6.862, 21.334]]}}, {"contact_face": "(100)", "contact_strains_percent": [-6.4, -6.4], "area_angstrom2": 26.1, "formula": "B40N40Sc10Se10", "electron_barrier_eV": 3.93, "hole_barrier_eV": 1.85, "interface_energy_J_per_m2": 2.23, "rough_electron_barriers_at_the_semiconductors_upper_and_lower_faces_from_the_field_in_its_middle_eV": [3.99, 3.88], "k_mesh": [6, 6, 1], "largest_force_eV_per_angstrom": 0.305, "relaxation_settled": true, "thickest_mixed_layer_angstrom": 0.0, "contact_atoms": 20, "contact_atoms_over_3.6_angstrom_from_the_semiconductors": 12, "structure_from_the_learned_potential": {"lattice_angstrom": [[5.11, 0.0, 0.0], [0.0, 5.11, 0.0], [1.297, 1.28, 33.26]], "species": ["Se", "Se", "Sc", "Sc", "Sc", "Se", "Se", "Sc", "B", "B", "N", "N", "N", "N", "B", "B", "B", "B", "N", "N", "N", "N", "B", "B", "B", "B", "N", "N", "N", "N", "B", "B", "B", "B", "N", "N", "N", "N", "B", "B", "B", "B", "N", "N", "N", "N", "B", "B", "B", "B", "N", "N", "N", "N", "B", "B", "B", "B", "N", "N", "N", "N", "B", "B", "B", "B", "N", "N", "N", "N", "B", "B", "B", "B", "N", "N", "N", "N", "B", "B", "B", "B", "N", "N", "N", "N", "B", "B", "Sc", "Se", "Se", "Sc", "Sc", "Sc", "Se", "Se", "Se", "Se", "Sc", "Sc"], "cartesian_positions_angstrom": [[2.545, 1.279, -13.965], [5.102, 3.836, -13.718], [5.102, 1.282, -13.884], [2.548, 3.834, -13.844], [2.543, 1.273, -11.258], [2.551, 3.83, -11.056], [5.099, 1.285, -11.034], [5.106, 3.832, -9.415], [1.653, 1.278, -8.748], [3.455, 1.276, -8.75], [1.24, 2.519, -8.124], [1.24, 0.036, -8.126], [3.858, 0.031, -8.127], [3.86, 2.521, -8.126], [2.552, 2.605, -7.244], [2.551, 5.062, -7.245], [-0.006, 0.04, -7.211], [-0.004, 2.515, -7.208], [2.554, 1.277, -6.323], [2.558, 3.833, -6.326], [5.109, 3.833, -6.323], [-0.003, 1.276, -6.278], [1.275, 3.83, -5.414], [3.838, 3.834, -5.41], [3.823, 1.276, -5.406], [1.284, 1.282, -5.406], [1.279, 2.558, -4.504], [3.829, 5.109, -4.508], [3.83, 2.556, -4.513], [1.282, 5.108, -4.514], [2.558, 2.56, -3.608], [2.555, -0.005, -3.608], [5.107, 2.556, -3.61], [5.113, -0.0, -3.612], [2.555, 3.832, -2.71], [2.555, 1.278, -2.71], [5.11, 3.832, -2.71], [5.11, 1.278, -2.71], [3.832, 1.278, -1.807], [3.832, 3.832, -1.807], [1.278, 1.278, -1.807], [1.278, 3.832, -1.807], [3.832, 2.555, -0.903], [3.832, 5.11, -0.903], [1.278, 2.555, -0.903], [1.278, 5.11, -0.903], [0.0, 0.0, 0.0], [0.0, 2.555, 0.0], [2.555, 0.0, 0.0], [2.555, 2.555, 0.0], [0.0, 1.278, 0.903], [0.0, 3.832, 0.903], [2.555, 1.278, 0.903], [2.555, 3.832, 0.903], [1.278, 3.832, 1.807], [1.278, 1.278, 1.807], [3.832, 3.832, 1.807], [3.832, 1.278, 1.807], [1.278, 5.11, 2.71], [1.278, 2.555, 2.71], [3.832, 5.11, 2.71], [3.832, 2.555, 2.71], [2.557, 2.555, 3.614], [2.559, -0.002, 3.609], [-0.001, 2.555, 3.61], [-0.002, 0.0, 3.613], [5.113, 3.832, 4.516], [2.561, 3.836, 4.512], [2.56, 1.272, 4.51], [5.112, 1.277, 4.516], [1.285, 3.837, 5.409], [1.284, 1.272, 5.409], [3.834, 1.282, 5.414], [3.836, 3.83, 5.415], [1.282, 2.554, 6.284], [3.831, 2.556, 6.325], [1.284, 5.109, 6.322], [3.835, 0.001, 6.328], [0.044, 2.555, 7.212], [2.516, 2.554, 7.218], [5.064, 5.109, 7.24], [2.612, 5.111, 7.248], [0.041, 3.804, 8.13], [0.04, 1.306, 8.127], [2.519, 1.308, 8.137], [2.527, 3.803, 8.134], [1.278, 0.897, 8.758], [1.284, 4.21, 8.759], [3.841, 2.556, 9.416], [1.284, 2.556, 11.037], [3.837, 5.104, 11.056], [1.282, 5.112, 11.271], [3.84, 5.108, 13.83], [1.284, 2.555, 13.861], [3.838, 2.553, 13.743], [1.284, 5.11, 13.988], [3.84, 5.11, 16.627], [1.286, 2.557, 16.623], [3.843, 2.554, 16.483], [1.287, 5.112, 16.818]]}, "structure_relaxed_in_r2scan": {"lattice_angstrom": [[5.11, 0.0, 0.0], [0.0, 5.11, 0.0], [1.278, 1.279, 33.486]], "species": ["Se", "Se", "Sc", "Sc", "Sc", "Se", "Se", "Sc", "B", "B", "N", "N", "N", "N", "B", "B", "B", "B", "N", "N", "N", "N", "B", "B", "B", "B", "N", "N", "N", "N", "B", "B", "B", "B", "N", "N", "N", "N", "B", "B", "B", "B", "N", "N", "N", "N", "B", "B", "B", "B", "N", "N", "N", "N", "B", "B", "B", "B", "N", "N", "N", "N", "B", "B", "B", "B", "N", "N", "N", "N", "B", "B", "B", "B", "N", "N", "N", "N", "B", "B", "B", "B", "N", "N", "N", "N", "B", "B", "Sc", "Se", "Se", "Sc", "Sc", "Sc", "Se", "Se", "Se", "Se", "Sc", "Sc"], "cartesian_positions_angstrom": [[2.552, 1.276, -13.857], [5.107, 3.831, -13.694], [5.107, 1.276, -13.92], [2.552, 3.831, -13.938], [2.553, 1.276, -11.218], [2.552, 3.831, -11.101], [5.107, 1.276, -10.994], [5.109, 3.83, -9.407], [1.6, 1.276, -8.772], [3.509, 1.277, -8.768], [1.247, 2.518, -8.135], [1.244, 0.035, -8.136], [3.865, 0.034, -8.131], [3.866, 2.518, -8.128], [2.554, 2.604, -7.25], [2.553, 5.056, -7.255], [0.002, 0.038, -7.205], [0.004, 2.512, -7.204], [2.557, 1.272, -6.323], [2.56, 3.832, -6.335], [5.109, 3.831, -6.326], [-0.005, 1.274, -6.281], [1.274, 3.826, -5.422], [3.84, 3.831, -5.417], [3.823, 1.28, -5.408], [1.284, 1.273, -5.415], [1.288, 2.552, -4.515], [3.828, 5.108, -4.515], [3.836, 2.559, -4.509], [1.28, 5.102, -4.518], [2.56, 2.558, -3.61], [2.553, -0.003, -3.612], [5.119, 2.556, -3.612], [5.11, -0.001, -3.614], [2.555, 3.832, -2.71], [2.555, 1.278, -2.71], [5.11, 3.832, -2.71], [5.11, 1.278, -2.71], [3.832, 1.278, -1.807], [3.832, 3.832, -1.807], [1.278, 1.278, -1.807], [1.278, 3.832, -1.807], [3.832, 2.555, -0.903], [3.832, 5.11, -0.903], [1.278, 2.555, -0.903], [1.278, 5.11, -0.903], [0.0, 0.0, 0.0], [0.0, 2.555, 0.0], [2.555, 0.0, 0.0], [2.555, 2.555, 0.0], [0.0, 1.278, 0.903], [0.0, 3.832, 0.903], [2.555, 1.278, 0.903], [2.555, 3.832, 0.903], [1.278, 3.832, 1.807], [1.278, 1.278, 1.807], [3.832, 3.832, 1.807], [3.832, 1.278, 1.807], [1.278, 5.11, 2.71], [1.278, 2.555, 2.71], [3.832, 5.11, 2.71], [3.832, 2.555, 2.71], [2.556, 2.563, 3.614], [2.558, 0.004, 3.611], [-0.001, 2.555, 3.61], [-0.003, 0.004, 3.612], [5.096, 3.835, 4.509], [2.55, 3.844, 4.519], [2.552, 1.28, 4.512], [5.097, 1.279, 4.514], [1.265, 3.842, 5.411], [1.27, 1.265, 5.409], [3.825, 1.285, 5.422], [3.827, 3.828, 5.423], [1.272, 2.552, 6.275], [3.825, 2.556, 6.329], [1.278, 5.109, 6.326], [3.822, 0.002, 6.337], [0.039, 2.557, 7.202], [2.503, 2.559, 7.204], [5.056, 5.111, 7.25], [2.6, 5.113, 7.26], [0.033, 3.803, 8.131], [0.034, 1.311, 8.129], [2.509, 1.314, 8.132], [2.512, 3.803, 8.135], [1.271, 0.954, 8.789], [1.272, 4.159, 8.789], [3.828, 2.556, 9.377], [1.274, 2.556, 10.969], [3.829, 5.111, 11.043], [1.274, 5.111, 11.264], [3.829, 5.111, 13.689], [1.274, 2.556, 13.6], [3.829, 2.556, 14.106], [1.274, 5.111, 14.044], [3.83, 5.11, 16.718], [1.275, 2.555, 16.715], [3.83, 2.555, 16.996], [1.275, 5.11, 17.046]]}}, {"contact_face": "(100)", "contact_strains_percent": [4.6, 4.6], "area_angstrom2": 32.6, "formula": "B45N46Sc12Se12", "electron_barrier_eV": 2.44, "hole_barrier_eV": 3.34, "interface_energy_J_per_m2": 3.49, "k_mesh": [6, 6, 1], "largest_force_eV_per_angstrom": 0.282, "relaxation_settled": true, "thickest_mixed_layer_angstrom": 0.0, "contact_atoms": 24, "contact_atoms_over_3.6_angstrom_from_the_semiconductors": 16, "structure_from_the_learned_potential": {"lattice_angstrom": [[2.555, 5.11, 0.0], [-5.11, 2.555, 0.0], [-2.551, 0.033, 34.402]], "species": ["Sc", "Sc", "Se", "Se", "Se", "Se", "Sc", "Sc", "N", "N", "N", "B", "B", "B", "B", "B", "N", "N", "N", "N", "N", "B", "B", "B", "B", "B", "N", "N", "N", "N", "N", "B", "B", "B", "B", "B", "N", "N", "N", "N", "N", "B", "B", "B", "B", "B", "N", "N", "N", "N", "N", "B", "B", "B", "B", "B", "N", "N", "N", "N", "N", "B", "B", "B", "B", "B", "N", "N", "N", "N", "N", "B", "B", "B", "B", "B", "N", "N", "N", "N", "N", "B", "B", "B", "B", "B", "N", "N", "N", "N", "N", "B", "B", "B", "B", "B", "N", "N", "N", "Sc", "Sc", "Se", "Se", "Se", "Se", "Sc", "Sc", "Sc", "Sc", "Se", "Se", "Sc", "Sc", "Se", "Se"], "cartesian_positions_angstrom": [[-1.928, 5.698, -13.211], [-0.618, 1.972, -13.211], [0.672, 4.488, -13.094], [-3.221, 3.181, -13.092], [-1.827, 5.649, -10.542], [-0.718, 2.016, -10.546], [0.922, 4.162, -9.757], [-3.467, 3.504, -9.756], [-3.835, 5.112, -8.154], [-3.813, 2.452, -8.096], [1.252, 5.217, -8.095], [-5.113, 2.559, -7.31], [-2.824, 5.107, -7.102], [0.264, 2.566, -7.1], [-2.842, 2.521, -7.086], [0.283, 5.144, -7.085], [-0.04, 3.848, -6.37], [-2.521, 3.821, -6.371], [-0.01, 1.304, -6.332], [-2.547, 6.365, -6.333], [-0.0, 6.386, -6.298], [-1.278, 3.834, -5.406], [-1.258, 1.301, -5.379], [-1.296, 6.366, -5.38], [1.305, 3.834, -5.367], [-3.864, 3.835, -5.368], [1.281, 5.114, -4.516], [-3.837, 2.551, -4.518], [-1.279, 2.566, -4.515], [-1.277, 5.102, -4.515], [1.277, 2.555, -4.512], [0.001, 5.11, -3.593], [-2.554, 2.556, -3.592], [-2.554, 5.109, -3.59], [0.0, 0.0, -3.589], [-0.002, 2.557, -3.591], [0.0, 6.387, -2.71], [-2.555, 3.832, -2.71], [-2.555, 6.387, -2.71], [0.0, 1.278, -2.71], [0.0, 3.832, -2.71], [1.278, 3.832, -1.807], [-1.278, 1.278, -1.807], [-1.278, 3.832, -1.807], [-1.278, 6.387, -1.807], [-3.832, 3.832, -1.807], [1.278, 5.11, -0.903], [-1.278, 2.555, -0.903], [-1.278, 5.11, -0.903], [-3.832, 2.555, -0.903], [-3.832, 5.11, -0.903], [-2.555, 5.11, 0.0], [0.0, 0.0, 0.0], [0.0, 2.555, 0.0], [0.0, 5.11, 0.0], [-2.555, 2.555, 0.0], [-2.555, 6.387, 0.903], [0.0, 1.278, 0.903], [0.0, 3.832, 0.903], [0.0, 6.387, 0.903], [-2.555, 3.832, 0.903], [-1.278, 3.832, 1.807], [-1.278, 6.387, 1.807], [-3.832, 3.832, 1.807], [1.278, 3.832, 1.807], [-1.278, 1.278, 1.807], [-1.278, 5.11, 2.71], [-3.832, 2.555, 2.71], [-3.832, 5.11, 2.71], [1.278, 5.11, 2.71], [-1.278, 2.555, 2.71], [0.0, 2.558, 3.592], [0.0, 5.113, 3.588], [-2.554, 2.552, 3.592], [-2.556, 5.104, 3.59], [0.002, 0.006, 3.59], [-2.556, 6.386, 4.507], [0.007, 6.382, 4.521], [0.008, 1.28, 4.519], [-2.568, 3.828, 4.518], [-0.013, 3.84, 4.517], [1.274, 3.868, 5.356], [-1.279, 6.357, 5.365], [-1.256, 1.265, 5.384], [-1.303, 3.853, 5.382], [-3.834, 3.833, 5.408], [-1.281, 2.558, 6.306], [1.302, 5.121, 6.329], [-1.309, 5.102, 6.334], [-3.851, 5.082, 6.359], [-3.82, 2.591, 6.372], [-0.033, 2.846, 7.086], [-2.524, 2.268, 7.091], [-2.571, 5.38, 7.102], [-2.552, 7.402, 7.105], [-0.003, 5.111, 7.311], [-0.098, 3.809, 8.094], [-2.46, 1.301, 8.097], [-2.559, 6.389, 8.154], [0.948, 3.477, 9.762], [-0.948, 6.762, 9.764], [-0.538, 0.728, 10.547], [-2.008, 4.399, 10.55], [-3.17, 1.905, 13.103], [0.63, 3.239, 13.104], [-0.577, 0.639, 13.218], [-1.959, 4.509, 13.218], [0.669, 3.215, 15.841], [-3.193, 1.93, 15.84], [-1.907, 4.484, 15.878], [-0.628, 0.665, 15.877], [-0.63, 0.682, 18.567], [-1.897, 4.485, 18.567], [-3.193, 1.945, 18.536], [0.655, 3.221, 18.536]]}, "structure_relaxed_in_r2scan": {"lattice_angstrom": [[2.555, 5.11, 0.0], [-5.11, 2.555, 0.0], [-2.551, 0.009, 34.646]], "species": ["Sc", "Sc", "Se", "Se", "Se", "Se", "Sc", "Sc", "N", "N", "N", "B", "B", "B", "B", "B", "N", "N", "N", "N", "N", "B", "B", "B", "B", "B", "N", "N", "N", "N", "N", "B", "B", "B", "B", "B", "N", "N", "N", "N", "N", "B", "B", "B", "B", "B", "N", "N", "N", "N", "N", "B", "B", "B", "B", "B", "N", "N", "N", "N", "N", "B", "B", "B", "B", "B", "N", "N", "N", "N", "N", "B", "B", "B", "B", "B", "N", "N", "N", "N", "N", "B", "B", "B", "B", "B", "N", "N", "N", "N", "N", "B", "B", "B", "B", "B", "N", "N", "N", "Sc", "Sc", "Se", "Se", "Se", "Se", "Sc", "Sc", "Sc", "Sc", "Se", "Se", "Sc", "Sc", "Se", "Se"], "cartesian_positions_angstrom": [[-1.928, 5.72, -13.287], [-0.631, 1.955, -13.286], [0.643, 4.48, -13.287], [-3.202, 3.196, -13.288], [-1.865, 5.726, -10.68], [-0.695, 1.948, -10.678], [0.833, 4.117, -9.708], [-3.391, 3.556, -9.706], [-3.834, 5.113, -8.249], [-3.794, 2.442, -8.093], [1.239, 5.227, -8.095], [-5.111, 2.556, -7.352], [-2.795, 5.103, -7.197], [0.245, 2.563, -7.194], [-2.808, 2.516, -7.113], [0.246, 5.149, -7.122], [0.003, 3.853, -6.349], [-2.557, 3.814, -6.346], [0.015, 1.302, -6.333], [-2.571, 6.364, -6.333], [0.001, 6.385, -6.296], [-1.276, 3.833, -5.456], [-1.249, 1.3, -5.423], [-1.306, 6.365, -5.424], [1.296, 3.84, -5.406], [-3.852, 3.826, -5.405], [1.284, 5.12, -4.512], [-3.838, 2.545, -4.512], [-1.275, 2.566, -4.525], [-1.279, 5.1, -4.524], [1.277, 2.556, -4.51], [0.0, 5.111, -3.619], [-2.554, 2.554, -3.619], [-2.555, 5.106, -3.617], [0.001, 0.0, -3.613], [-0.0, 2.559, -3.617], [0.0, 6.387, -2.71], [-2.555, 3.832, -2.71], [-2.555, 6.387, -2.71], [0.0, 1.278, -2.71], [0.0, 3.832, -2.71], [1.278, 3.832, -1.807], [-1.278, 1.278, -1.807], [-1.278, 3.832, -1.807], [-1.278, 6.387, -1.807], [-3.832, 3.832, -1.807], [1.278, 5.11, -0.903], [-1.278, 2.555, -0.903], [-1.278, 5.11, -0.903], [-3.832, 2.555, -0.903], [-3.832, 5.11, -0.903], [-2.555, 5.11, 0.0], [0.0, 0.0, 0.0], [0.0, 2.555, 0.0], [0.0, 5.11, 0.0], [-2.555, 2.555, 0.0], [-2.555, 6.387, 0.903], [0.0, 1.278, 0.903], [0.0, 3.832, 0.903], [0.0, 6.387, 0.903], [-2.555, 3.832, 0.903], [-1.278, 3.832, 1.807], [-1.278, 6.387, 1.807], [-3.832, 3.832, 1.807], [1.278, 3.832, 1.807], [-1.278, 1.278, 1.807], [-1.278, 5.11, 2.71], [-3.832, 2.555, 2.71], [-3.832, 5.11, 2.71], [1.278, 5.11, 2.71], [-1.278, 2.555, 2.71], [-0.002, 2.556, 3.62], [-0.0, 5.108, 3.617], [-2.554, 2.552, 3.618], [-2.559, 5.108, 3.617], [0.004, 0.002, 3.615], [-2.556, 6.388, 4.506], [0.01, 6.382, 4.515], [0.014, 1.277, 4.522], [-2.568, 3.831, 4.521], [-0.011, 3.836, 4.517], [1.272, 3.849, 5.406], [-1.274, 6.37, 5.406], [-1.252, 1.251, 5.423], [-1.305, 3.856, 5.423], [-3.833, 3.833, 5.457], [-1.278, 2.553, 6.298], [1.297, 5.094, 6.331], [-1.3, 5.123, 6.329], [-3.853, 5.11, 6.35], [-3.814, 2.555, 6.35], [-0.04, 2.811, 7.118], [-2.517, 2.304, 7.12], [-2.56, 5.351, 7.196], [-2.55, 7.42, 7.191], [-0.002, 5.111, 7.354], [-0.118, 3.797, 8.099], [-2.438, 1.316, 8.098], [-2.555, 6.388, 8.247], [0.997, 3.396, 9.711], [-0.997, 6.832, 9.709], [-0.604, 0.704, 10.672], [-1.942, 4.423, 10.675], [-3.186, 1.921, 13.274], [0.639, 3.213, 13.273], [-0.6, 0.643, 13.279], [-1.947, 4.491, 13.281], [0.688, 3.144, 16.011], [-3.237, 1.992, 16.011], [-1.872, 4.485, 15.955], [-0.677, 0.65, 15.954], [-0.58, 0.71, 18.622], [-1.971, 4.428, 18.622], [-3.197, 1.888, 18.682], [0.646, 3.25, 18.681]]}}], "notes_on_the_results": {"notes": ["the search could add or remove atoms at the chemical potentials given, as if from a reservoir, and the interface energy includes what that gained; had the two crystals been their only source, with pure elements left over, the same cells would give 3.00 J/m², or less if those elements reacted in turn"]}, "run_times": ["structure search with the learned potential PET-MAD, 3 runs (100 to 156 atoms): 677 to 1,097 s each on 16 vCPUs (AMD EPYC).", "r²SCAN relaxation in our DFT code, 3 runs (100 to 156 atoms): 134 to 307 s each on 16 vCPUs (AMD EPYC).", "r²SCAN single point in our DFT code (156 atoms): 863 s on 16 vCPUs (AMD EPYC).", "r²SCAN single point in our DFT code, 2 runs (100 to 115 atoms): 96 to 173 s each on 16 vCPUs (Intel Xeon)."]}